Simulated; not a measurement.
{"reaction": "RhCl(PF3)2 + SiH4 → RhH(PF3)2 + SiH3Cl", "what": "Exchange of Cl in chlorobis(trifluorophosphine)rhodium with SiH4, giving the hydride and SiH3–Cl, in the gas", "ligands": {"PF3": "trifluorophosphine"}, "about": "Each species is calculated as one uncharged molecule in vacuum, in its lowest form found, whatever its form in a real solid, liquid or vapour. Molecules are chosen to fill series, and some have never been made.", "series": ["Exchange of Cl in RhCl(PF3)2 with a co-reactant, in the gas"], "method": {"program": "The DFT code, in Gaussian basis sets, with all electrons and scalar relativity (X2C).", "structures": "Shapes, conformers and spins were searched with the learned potential OrbMol-v2. The lowest few of each spin were then relaxed in PBE0-D3(BJ), which also gave the harmonic vibrations. That used x2c-TZVPPall on C and H, and the energies' basis on other atoms.", "energies": "Single points on those structures, each with a search for lower electronic states, in x2c-TZVPPall (quadruple zeta from K on) with added diffuse functions, and with no counterpoise correction. Open shells are unrestricted, and so is a singlet where that lowers it. Each species has the spin that is lowest in ωB97M-V, which is the main method. ωB97M(2) is a double hybrid. Its second-order term can fail badly for a partly filled d shell, above all in the first row.", "CCSD(T)": "On restricted Hartree–Fock orbitals, in x2c-TZVPPall, plus MP2's change on going to x2c-QZVPPall with added diffuse functions. Hf to Hg instead have cc-pwCVTZ-PP and cc-pwCVQZ-PP, with core potentials. The valence is correlated, with any shells just under it, and the rest is frozen. It isn't extrapolated to a complete basis.", "thermal_terms": "An ideal gas at 1 bar, of rigid rotors with PBE0-D3(BJ)'s unscaled harmonic vibrations. The entropy of modes under about 100 cm⁻¹ is damped by Grimme's formula. Only one conformer counts, so entropies and free energies of floppy molecules are rough. All the methods share these terms, and the spin–orbit shift.", "charges_and_bond_orders": "Intrinsic charges and spin populations come from the DFT code's own form of intrinsic atomic orbitals, and bond orders are Wiberg–Mayer indices in similar orbitals.", "spin_orbit_coupling": "Its shift is that of self-consistent two-component PBE0, in a triple-zeta basis with spin–orbit core potentials on heavy atoms. A light degenerate radical has its first-order lowering instead, and a free F, Cl or Br atom has its hydride's shift plus that lowering (an atom's from the DFT code's built-in PBE atom)."}, "check_against_measurements": "This reaction counts as unchecked, as the check had too few cases like it. On 30 measured exchange enthalpies (nearly all the mean, per ligand, of replacing all of a centre's halides, methyls or hydrides with HF or water), ωB97M-V is off by a mean of 5 kJ/mol (11%), and passes the marks that were set beforehand.", "check_of_the_search": "Of 139 random reactions that were searched again, with 2.5 times the effort and other random starts, 0 of 263 species and 2 of 32 saddles came out over 4 kJ/mol lower. The largest fall in a barrier was 41 kJ/mol (13%). The reaction enthalpies moved by a mean of 0.1 kJ/mol (0.04%). That leaves out 1 whose repeat hadn't ended.", "products_less_reactants": {"enthalpy_at_298_K_kJ_per_mol": {"ωB97M-V": 4.8, "PBE0-D3(BJ)": 12.9, "r²SCAN-D4": 26.2, "ωB97M(2)": 19.5, "CCSD(T)": 15.3}, "agreement": "The 5 values agree on its sign. They span 21 kJ/mol, or 452% of ωB97M-V's.", "its_parts_kJ_per_mol": {"ωB97M-V electronic energy": 5.9, "spin–orbit shift": 0.0, "PBE0-D3(BJ) zero-point energy": 0.3, "heating to 298 K": -1.4}, "PBE0-D3(BJ)_entropy_at_298_K_J_per_mol_K": 25, "ωB97M-V_Gibbs_energy_at_1_bar_kJ_per_mol": {"298 K": -3, "500 K": -9, "700 K": -16}, "D3(BJ)_dispersion's_part_of_PBE0's_value_kJ_per_mol": 5.6}, "barrier": {"path": "One step, in the reactant's spin, in which one molecule of silane passes a hydrogen to the centre and takes the ligand, through a four-membered ring. No other mechanism was searched, and one may be faster. Oxidative addition followed by reductive elimination, a common path on a centre with d electrons to spare, wasn't searched.", "no_result": "In 48 tries the learned potential OrbMol-v2 found no saddle point that joins these reactants and products. That doesn't show that there is none."}, "species": [{"species": "RhCl(PF3)2", "name": "chlorobis(trifluorophosphine)rhodium", "formula": "ClF6P2Rh", "spin": "singlet", "spins_tried": ["singlet", "triplet"], "starts_relaxed": {"by the learned potential": 22, "by DFT, until clearly higher": 5}, "in_PBE0-D3(BJ)": {"bonds_to_the_centre": [{"ligand": "Cl", "count": 1, "distances_Å": {"Rh–Cl": 2.232}, "bond_order": 0.53, "relaxed_force_constant_N_per_m": 220, "ligand's_intrinsic_charge_e": -0.52}, {"ligand": "PF3", "count": 1, "distances_Å": {"Rh–P": 2.078}, "bond_order": 1.05, "relaxed_force_constant_N_per_m": 330, "ligand's_intrinsic_charge_e": 0.33}, {"ligand": "PF3", "count": 1, "distances_Å": {"Rh–P": 2.137}, "bond_order": 0.85, "relaxed_force_constant_N_per_m": 255, "ligand's_intrinsic_charge_e": 0.17}], "angles_degrees": {"Cl–Rh–P": [103, 167], "P–Rh–P": [90]}, "centre's_charge_e": {"intrinsic": 0.02, "Bader": 0.12}, "dipole_moment_D": 2.61, "highest_filled_level_eV": -7.64, "orbital_gap_eV": 4.22, "zero_point_energy_kJ_per_mol": 61.2, "entropy_at_298_K_J_per_mol_K": 471, "strongest_harmonic_infrared_bands_[cm⁻¹,km/mol]": [[526, 139], [879, 335], [906, 288], [923, 203], [950, 587]], "atoms_Å": "Rh 0.000 0.000 0.000; Cl 1.912 0.069 1.149; F -2.802 0.098 1.449; P -1.390 0.734 1.360; F -1.816 2.218 1.246; F -1.007 0.699 2.853; F -2.513 0.942 -1.799; P -1.544 -0.226 -1.460; F -1.041 -0.548 -2.898; F -2.605 -1.353 -1.327"}}, {"species": "SiH4", "name": "silane", "formula": "H4Si", "smiles": "[SiH4]", "spin": "singlet"}, {"species": "RhH(PF3)2", "name": "hydridobis(trifluorophosphine)rhodium", "formula": "HF6P2Rh", "spin": "singlet", "spins_tried": ["singlet", "triplet"], "starts_relaxed": {"by the learned potential": 22, "by DFT, until clearly higher": 3}, "in_PBE0-D3(BJ)": {"bonds_to_the_centre": [{"ligand": "H", "count": 1, "distances_Å": {"Rh–H": 1.517}, "bond_order": 0.85, "relaxed_force_constant_N_per_m": 293, "ligand's_intrinsic_charge_e": -0.03}, {"ligand": "PF3", "count": 2, "distances_Å": {"Rh–P": 2.175}, "bond_order": 0.75, "relaxed_force_constant_N_per_m": 191, "ligand's_intrinsic_charge_e": 0.09}], "angles_degrees": {"H–Rh–P": [81], "P–Rh–P": [144]}, "centre's_charge_e": {"intrinsic": -0.16, "Bader": -0.06}, "dipole_moment_D": 1.64, "highest_filled_level_eV": -7.06, "orbital_gap_eV": 4.35, "zero_point_energy_kJ_per_mol": 74.5, "entropy_at_298_K_J_per_mol_K": 450, "strongest_harmonic_infrared_bands_[cm⁻¹,km/mol]": [[494, 275], [859, 996], [878, 312], [887, 166], [926, 164]], "atoms_Å": "Rh 0.000 0.000 0.000; H -0.019 1.266 -0.836; F -1.961 -2.084 -1.578; P -1.212 -0.712 -1.661; F -2.443 0.183 -1.994; F -0.667 -0.841 -3.121; F -0.984 2.570 1.550; P 0.113 1.464 1.606; F 1.337 2.415 1.806; F -0.088 1.040 3.099"}}, {"species": "SiH3Cl", "name": "chlorosilane", "formula": "H3ClSi", "spin": "singlet", "starts_relaxed": {"by the learned potential": 16, "by DFT, until clearly higher": 3}, "in_PBE0-D3(BJ)": {"bonds_to_the_centre": [{"ligand": "H", "count": 3, "distances_Å": {"Si–H": 1.48}, "bond_order": 0.94, "relaxed_force_constant_N_per_m": 290, "ligand's_intrinsic_charge_e": -0.12}, {"ligand": "Cl", "count": 1, "distances_Å": {"Si–Cl": 2.055}, "bond_order": 0.91, "relaxed_force_constant_N_per_m": 284, "ligand's_intrinsic_charge_e": -0.34}], "angles_degrees": {"Cl–Si–H": [108], "H–Si–H": [110]}, "centre's_charge_e": {"intrinsic": 0.7, "Bader": 2.76}, "dipole_moment_D": 1.29, "highest_filled_level_eV": -9.04, "orbital_gap_eV": 8.58, "zero_point_energy_kJ_per_mol": 68.4, "entropy_at_298_K_J_per_mol_K": 251, "strongest_harmonic_infrared_bands_[cm⁻¹,km/mol]": [[548, 68], [654, 44], [940, 341], [2242, 52], [2255, 182]], "atoms_Å": "Si 0.000 0.000 0.000; H 1.077 -0.801 -0.624; H 0.398 1.422 0.091; H -0.330 -0.532 1.341; Cl -1.676 -0.131 -1.182"}}], "run_times": ["search over shapes, conformers and spins, with the learned potential OrbMol-v2, 4 runs (5 to 10 atoms): 10 to 58 s each on 4 vCPUs (AMD EPYC).", "PBE0-D3(BJ) relaxations and vibrations, in the DFT code, 2 runs (10 atoms): 318 to 603 s each on 8 vCPUs (AMD EPYC).", "single points in four functionals, with PBE0's charges and bond orders, in the DFT code, 2 runs (10 atoms): 150 to 264 s each on 8 vCPUs (AMD EPYC, Intel Xeon).", "PBE0-D3(BJ) relaxations and vibrations, in the DFT code, 2 runs (5 atoms): 10 to 22 s each on 4 vCPUs (AMD EPYC).", "single points in four functionals, with PBE0's charges and bond orders, in the DFT code, 2 runs (5 atoms): 12 s each on 4 vCPUs (AMD EPYC).", "PBE0 single points without and with spin–orbit coupling, in the DFT code, 4 runs (5 to 10 atoms): 2 to 29 s each on 4 vCPUs (AMD EPYC).", "CCSD(T) in a triple-zeta basis, and MP2 in a quadruple-zeta one, in the DFT code, 2 runs (10 atoms): 269 to 421 s each on 16 vCPUs (AMD EPYC).", "CCSD(T) in a triple-zeta basis, and MP2 in a quadruple-zeta one, in the DFT code, 2 runs (5 atoms): 5 to 6 s each on 4 vCPUs (AMD EPYC).", "search for the saddle point, with the learned potential OrbMol-v2 (15 atoms): 469 s on 4 vCPUs (AMD EPYC)."]}